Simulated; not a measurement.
{"formula": "Y5Mg4Pd", "space_group": "P4/mmm", "property": "Bader charges", "method": {"name": "r²SCAN, with Bader's analysis of the density", "program": "our DFT code", "known_error": "In our tests on over 100 crystals, our DFT code's and VASP's mean charges of an element differed by 0.01 e in the median, and by about 0.3 e at most, in perchlorates, where our DFT code's match a calculation with all the electrons."}, "notes": ["Sites are numbered by element in the order of the structure's list, and are given only where an element's atoms differ by 0.05 e or more.", "A Bader charge is not an oxidation state: in a salt it's usually smaller, and in an alloy it also counts how the atoms share the space.", "Our own script averages the atoms' charges, and gives any maximum of the density on a bond between two like atoms of a non-metal or metalloid to those atoms.", "Electrons between the atoms, as in an electride, count as an atom's unless the density has a maximum there."], "caution": "The crystal's structure or ground state is in some doubt; see the notes after the results.", "structure": {"cell": {"a": 3.684, "c": 19.345}, "sites": [["Y", "1a", 0, 0, 0], ["Y", "2g", 0, 0, 0.2075], ["Y", "2g", 0, 0, 0.4153], ["Mg", "2h", 0.5, 0.5, 0.1041], ["Mg", "2h", 0.5, 0.5, 0.3092], ["Pd", "1d", 0.5, 0.5, 0.5]], "relaxed_in": "r²SCAN", "starting_structure": "a calculated one from the Alexandria database"}, "values": {"mean_charges_e": {"Y": 1.12, "Mg": -0.86, "Pd": -2.2}, "charges_of_unlike_sites_e": {"Y1": 0.98, "Y2": 0.95, "Y3": 1.37, "Mg1": -0.94, "Mg2": -0.77}, "mean_basin_volumes_Å3": {"Y": 22.0, "Mg": 29.7, "Pd": 33.8}}, "ground_state": {"method": "r²SCAN", "program": "our DFT code", "energy_above_hull_meV_per_atom": 23, "magnetic_order": "ferromagnetic", "kind_of_order_is_decided_in_this_method": false}, "notes_on_the_results": {"notes": ["The remaining notes are on the crystal's structure and ground state.", "The magnetic order is undecided, since the lowest states are too close to rank with confidence. DFT often gives a metal weak moments that the real one lacks, so this one's may not be real."]}, "run_times": {"this_property": ["Our DFT code, r²SCAN single point with Bader charges (10 atoms, 392 k-points, spin-polarised): 33 s on 16 vCPUs (AMD EPYC)."]}}